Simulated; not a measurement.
{"formula": "CuMg2InS4", "space_group": "I-42m", "property": "point defect", "of": {"defect": "In on Mg's site"}, "method": {"name": "r²SCAN supercell at one k-point, searched from several starting structures in PBEsol, corrected for its size, and set against HSE06's band edges", "program": "VASP 6.6.1, with our DFT code for the band edges and the permittivity, and pydefect 0.10.1 for the correction"}, "notes": ["Charges from +1 to −1 were calculated, in a supercell of 48 atoms whose images lie 10.5 Å apart. There, at one mean-value k-point, away from Γ, VASP relaxed ten defect structures with PBEsol, and then, with r²SCAN, the best at each charge that the defect held. A relaxation stops, often at its first step in the second functional, once it is predicted to gain under 4 meV more in the first or 8 meV in the second, and that gain is counted. One that runs out of steps may have up to 50 meV left. The size correction (after Kumagai and Oba) uses a static permittivity of 7.9 to 8.0 by axis.", "The remaining notes are on the crystal's structure and ground state.", "r²SCAN puts Cu's and Ag's filled d levels too high, so such a compound's gap is typically 0.6 to 1.1 eV too narrow, and can close."], "caution": "Some of these results are doubtful; see the notes after them.", "structure": {"cell": {"a": 5.609, "c": 11.159}, "sites": [["Cu", "2a", 0, 0, 0], ["Mg", "4d", 0, 0.5, 0.25], ["In", "2b", 0, 0, 0.5], ["S", "8i", 0.2385, 0.2385, 0.1223]], "relaxed_in": "r²SCAN", "starting_structure": "a calculated one, made by putting other elements into a structure from the Materials Project or the Crystallography Open Database and relaxing it with the learned potential PET-OMat"}, "values": {"host_band_gap_eV": 2.4, "stable_charges": [1, 0], "further_charges_may_be_stable": true, "transition_levels": [{"charges": "+1/0", "above_valence_band_eV": null, "below_conduction_band_eV": null}], "formation_energy_with_fermi_level_at_valence_band_top_eV": {"+1": -1.31, "0": null, "-1": 3.55}, "formation_energy_with_fermi_level_in_mid_gap_eV": -0.11, "growth_for_these_energies": {"favours_the_defect": "most", "chemical_potentials_from_elements_at_0_K_eV": {"In": -0.25, "Mg": -2.2}, "in_equilibrium_with": ["the phases into which the crystal would decompose, in its place", "elemental Cu", "solid MgS from the Materials Project", "solid CuInS₂ from the Materials Project", "solid MgIn₂S₄ from the Materials Project"]}, "opposite_growth": {"chemical_potentials_from_elements_at_0_K_eV": {"In": -1.31, "Mg": -2.75}, "in_equilibrium_with": ["the phases into which the crystal would decompose, in its place", "solid MgS from the Materials Project", "solid CuInS₂ from the Materials Project", "solid Cu₂InS₃ from Alexandria"], "adds_to_formation_energy_eV": 0.51}, "unpaired_electrons": {"+1": 0, "0": 1}}, "ground_state": {"method": "r²SCAN", "program": "our DFT code", "energy_above_hull_meV_per_atom": 28, "magnetic_order": "none"}, "notes_on_the_results": {"notes": ["Aligned by the mean electrostatic potential, HSE06's valence-band top lies 0.77 eV below r²SCAN's, and its conduction-band bottom 0.09 eV above r²SCAN's, whose gap is 1.54 eV with the supercell's settings. Unless it is said below, a deep level stays put while those edges move, so its depth changes by that edge's shift.", "It isn't known whether the defect can turn negative.", "At a charge of +1, it has 4 S at 2.47 Å, where Mg had 4 S at 2.44 Å. At a charge of 0 the defect has the localised electron. 35% of its orbital is on one In, with 45% in all on four S nearby. The In's 4 bonds to S, of 2.47 Å, lengthen by 0.18 Å.", "At a charge of −1 it or the atoms near it can rearrange, but the best such structure that was found misses being stable by 0.37 eV where it comes nearest: it has 4 S at 2.63 to 2.90 Å and 1 In at 2.93 Å, where Mg had 4 S at 2.44 Å, and lies 0.8 Å off the site.", "These energies put the crystal 28 meV per atom above its competing phases of other formulas, which is within the functional's error, so it is taken as level with them, which narrows the chemical potentials' range or fixes them.", "The following capture's numbers are only for information, and aren't settled, since the energy of one of its two charges isn't. At a charge of 0 the defect can capture a hole from the valence-band top, which frees 2.09 eV. The atoms then move, by 2.7 amu^½ Å in mass-weighted distance, and give 0.60 eV to phonons, so the emission peaks at 1.48 eV. Of that relaxation, 0.10 eV is the correction for the cell's size, mostly for the ions' polarisation beyond it. The motion and its forces are only those within the cell. By the forces that set off that motion, the phonons' mean energy is 31 meV, and so the Huang–Rhys factor is 20. That makes the band 0.32 eV wide at half its height in the cold, and 0.44 eV at 300 K. The two states' parabolas cross 0.91 eV up, which is the classical barrier to capture without light. Any error in HSE06's gap passes into these energies.", "At a charge of 0 the electron is loosely trapped. In our tests such ones came out up to 1.1 eV deeper than in HSE06, so that charge's energy and levels aren't settled.", "These numbers aren't settled, and are only for information. With the Fermi level at the valence-band top, the formation energy came out at 0.78 eV at a charge of 0. A localised carrier's energy is from an orbital of the distorted cell without it, and moves with its band edge from r²SCAN to HSE06. Counted from the valence-band top, the runs put the level (+1/0) at 2.09 eV.", "With the Fermi level less than 1.31 eV above the valence-band top its energy is below zero, so it would form until it had pushed the Fermi level back.", "Only the nearest neighbours are listed, so longer bonds may be left out. HSE06 often makes so wide a gap too narrow, by a few tenths of an eV or, in the widest, by over 2 eV, so levels may lie further from one edge or both than is given, and one just inside the true gap may be missed. The edges' error also passes into the formation energies of charged states, and of those with a shallow or localised carrier."], "on_the_method": {"known_error": "This sort of defect wasn't checked systematically, but donors' levels deeper than 0.1 eV were 0.4 eV from measured ones on average, and anion vacancies' 0.6 eV; formation energies were 0.5 eV off for Schottky and Frenkel pairs, nearly all in halides, and a like calculation of neutral oxygen vacancies was 0.8 eV off."}}, "run_times": {"this_property": ["Our DFT code, r²SCAN single point (8 atoms, 75 k-points): 8 s on 4 vCPUs (AMD EPYC).", "Our DFT code, HSE06 single point (8 atoms, 75 k-points): 22 s on 16 vCPUs (AMD EPYC).", "Our DFT code, r²SCAN single point with band energies (8 atoms, 5×5×5 k-mesh, bands at 4 k-points): 8 s on 4 vCPUs (AMD EPYC).", "Our DFT code, r²SCAN DFPT Γ-point phonons, permittivity and Born charges with their ground state (8 atoms, 5×5×5 k-mesh, further k-points of its own for the field's response): 29 s on 16 vCPUs (AMD EPYC).", "pydefect, finite-size charge corrections, 15 runs: 2 to 3 s each on 4 vCPUs (Intel Xeon), summing to 33 s.", "Its runs, timed or not, include those on the perfect crystal, and any on an element, but not those behind its hull of competing phases."]}}